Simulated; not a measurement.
{"formula": "NbFeSi", "space_group": "Pnma", "property": "magnetocrystalline anisotropy and orbital moments", "method": {"name": "r²SCAN with spin–orbit coupling, in the projected form, by second variation, summed by tetrahedra, without the spins' canting", "program": "dft", "known_error": "On 20 ferromagnetic metals in our tests, given their measured structures and orders, it had the measured easy direction for 16 and the anisotropy constant within a factor of two for 10, but another order can reverse its sign. r²SCAN has no unique form for spins that can tilt. On 60 random magnets with small cells, in the DFT code but with smearing, older PAW data and coarser k-meshes, the spin–orbit part in its multicollinear form, which we trust less, differed from the projected form's by a median of 21%, and had the other sign for 6."}, "notes": ["The anisotropy is for 0 K, and includes the dipolar energy. We haven't tested the orbital moments against measurements.", "The remaining notes are on the crystal's structure and ground state.", "r²SCAN can give a metal moments that are too large, or that the real one lacks, and can choose the wrong order."], "caution": "The crystal's structure or ground state is in some doubt; see the notes after the results.", "values": {"anisotropy_constant_MJ_per_m3": 0.26, "anisotropy_energy_meV_per_magnetic_atom": 0.068, "easy_axis": "b", "hard_axis": "c", "direction_is_clear_of_the_k_point_error": true, "orbital_moments_μB": {"spins along b": {"Nb": -0.002, "Fe": 0.068}, "spins along a": {"Nb": -0.002, "Fe": 0.064}}}, "structure": {"cell": {"a": 6.33, "b": 3.517, "c": 7.475}, "sites": [["Nb", "4c", 0.0342, 0.25, 0.1677], ["Fe", "4c", 0.1355, 0.25, 0.5623], ["Si", "4c", 0.2654, 0.25, 0.8683]], "relaxed_in": "r²SCAN", "starting_structure": "a calculated one from the Materials Project"}, "ground_state": {"method": "r²SCAN", "program": "dft", "energy_above_hull_meV_per_atom": 0, "magnetic_order": "antiferromagnetic"}, "notes_on_the_results": {"notes": ["In the calculated order, spins are parallel out to 3.52 Å, and opposed in all of the Fe–Fe pairs at 4.23 Å and in all at 4.38 Å. The real crystal's pattern can be another.", "Spin–orbit coupling is added to the collinear state by second variation. In r²SCAN the spin moments within atomic spheres are Fe ±2.35 μB.", "The easiest direction is b. Spins along a cost 0.068 meV per magnetic atom more, and along c, the hardest, 0.082. The barrier between the first two is K = 0.263 MJ/m³, to within about 0.034 from the k-points and how they are summed.", "In meV per magnetic atom, the energy along a less that along b is made of +0.063 from spin–orbit coupling in second variation with smearing, −0.014 from removing the smearing and +0.019 from the dipolar fields between the atoms (without a sample's shape). Half the change in each element's spin–orbit energy is Nb +0.105, Fe −0.042, Si +0.005. That splits what two elements cause together equally between them, and would add up to the first part if second order were exact.", "Orbital moments are means over a site's atoms, projected on orthogonalised (Löwdin) atomic orbitals, in second variation, and positive where parallel to the atom's spin.", "The dipolar part is summed over the spin density of the run without spin–orbit coupling. It leaves out each atom's field on itself, taking an atom to be all the points that lie nearest to it.", "In its projected form, r²SCAN sees the spin density only along the direction that is being tested, so a tilt of the spins away from that direction has no exchange field. Symmetry lets the spins cant when they lie along some of these directions. The projected form leaves out the energy of that canting, which can exceed the whole anisotropy, and reverse its sign.", "The finest k-mesh has 1,728 points. The directions' energies are summed on it by tetrahedra, which have no smearing but converge more slowly with the k-mesh. The density, the spin and orbital moments and the elements' shares have a Gaussian smearing of 0.1 eV. The PAW data and the cutoff, of 561 eV, are the defaults of the DFT code.", "The remaining notes are on the crystal's structure and ground state.", "Learned potentials relaxed some other structures of this formula and put them higher, and DFT didn't calculate them, so one may still be lower."]}, "run_times": {"this_property": ["r²SCAN single point (12 atoms, 216 k-points, spin-polarised): 47 s on 4 vCPUs (Intel Xeon).", "NumPy and SciPy, dipolar sum over the spin density: 6 s on 4 vCPUs (Intel Xeon).", "r²SCAN single point with force-theorem magnetic anisotropy, continued from the converged state (12 atoms, 216 k-points, 1,728-point k-mesh for the non-self-consistent bands, spin-polarised): 7.0 min on 4 vCPUs (Intel Xeon).", "Together these used 32 vCPU-minutes."]}}